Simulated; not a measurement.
{"formula": "Na4SnSi2Se6", "space_group": "C2", "property": "Mössbauer parameters", "of": {"nucleus": "119Sn"}, "method": {"name": "r²SCAN", "program": "dft", "known_error": "In our tests its isomer shifts missed 27 measured ones by 0.12 mm/s on average, and its splittings were typically a quarter off, and too large for tin(II)."}, "notes": ["The parameters are for atoms at rest. Velocities are for the γ ray of 23.87 keV. The splitting has the sign of eQVzz, for the excited level's tabulated quadrupole moment Q of −132 mb (Stone, IAEA, INDC(NDS)-0833, 2021).", "The isomer shift is against CaSnO₃ or SnO₂, from the density at the nucleus by a straight line that is fitted to the measured shifts of 27 sites. How well it ranks similar crystals hasn't been tested.", "Spin–orbit coupling is left out, which can move the gradients at and beside Sn. In our tests it moved some heavy elements' by next to nothing, and Bi's in Bi₂Se₃ by over half.", "The remaining notes are on the crystal's structure and ground state.", "The gap in r²SCAN is typically 20 to 30% too narrow, by our tests.", "With spin–orbit coupling a gap in r²SCAN is usually too narrow, so it needn't be nearer the real one than the gap without."], "structure": {"cell": {"a": 7.045, "b": 12.192, "c": 7.917, "beta": 107.39}, "sites": [["Na", "2a", 0, 0, 0], ["Na", "2a", 0, 0.3246, 0], ["Na", "2a", 0, 0.6518, 0], ["Na", "2b", 0, 0.4917, 0.5], ["Sn", "2b", 0, 0.1609, 0.5], ["Si", "4c", 0.0502, 0.8256, 0.6541], ["Se", "4c", 0.228, 0.8243, 0.255], ["Se", "4c", 0.237, 0.671, 0.7446], ["Se", "4c", 0.2351, 0.9803, 0.7472]], "relaxed_in": "r²SCAN", "starting_structure": "a guess, made by putting other elements into another crystal's structure, and relaxing or resizing it with learned potentials"}, "values": {"sites": {"Sn": {"isomer_shift_mm_per_s": 4.03, "quadrupole_splitting_mm_per_s": 0.05, "Vzz_1e21_V_per_m2": -0.55, "asymmetry": 0.53, "Vzz_axis": "at 41° to its shortest bond (to Se)"}}}, "ground_state": {"method": "r²SCAN", "program": "dft", "energy_above_hull_meV_per_atom": 0, "magnetic_order": "none"}, "notes_on_the_results": {"notes": ["By Löwdin's projections, Sn's valence shell holds 1.94 s and 1.62 p electrons, of which the p orbital along the axis of Vzz holds 0.55 electrons, and the two across it 0.54 each on average. These counts move charge from anions to cations, so they compare only between sites with like neighbours, and to about 0.03 electron. In our tests an imbalance of under 0.2 electron followed the gradient poorly. In a few test crystals an s electron was worth about +3.6 mm/s of shift, and a p electron −0.4."]}, "run_times": {"this_property": ["r²SCAN single point with electric field gradients (13 atoms, 135 k-points): 32 s on 4 vCPUs (AMD EPYC).", "r²SCAN single point (13 atoms, 135 k-points): 49 s on 4 vCPUs (AMD EPYC).", "Together these used 5.4 vCPU-minutes."]}}